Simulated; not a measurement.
{"formula": "CdZnTe2", "space_group": "Cm", "property": "point defect", "of": {"defect": "interstitial H"}, "method": {"name": "HSE06 supercell at one k-point, with the atoms held where r²SCAN+rVV10 left them after a search in PBEsol, and corrected for its size", "program": "VASP 6.6.1, with our DFT code for the band gap and the permittivities, and pydefect 0.10.1 for the correction", "known_error": "Hydrogen's levels were 0.09 eV from measured ones on average in eight semiconductors."}, "notes": ["Charges from +1 to −1 were calculated, in a supercell of 48 atoms whose images lie 11.8 Å apart. There, at one mean-value k-point, away from Γ, VASP relaxed eleven defect structures with PBEsol, and then, with r²SCAN+rVV10, the best at each charge that the defect held. A relaxation stops, often at its first step in the second functional, once it is predicted to gain under 4 meV more in the first or 8 meV in the second, and that gain is counted. One that runs out of steps may have up to 50 meV left. The size correction (after Kumagai and Oba) uses a static permittivity of 10.5 to 10.6 by axis.", "Only its likeliest places were calculated, so a lower one may have been missed. Only the nearest neighbours are listed, so longer bonds may be left out.", "The remaining notes are on the crystal's structure and ground state.", "The gap in r²SCAN+rVV10 is typically 20 to 30% too narrow, by our tests.", "With spin–orbit coupling a gap in r²SCAN+rVV10 is usually too narrow, so it needn't be nearer the real one than the gap without."], "caution": "Some of these results are doubtful; see the notes after them.", "structure": {"cell": {"a": 14.74, "b": 4.433, "c": 7.747, "beta": 99.74}, "sites": [["Cd", "2a", 0, 0, 0], ["Cd", "2a", 0.2449, 0, 0.7371], ["Zn", "2a", 0.4938, 0, 0.4858], ["Zn", "2a", 0.7488, 0, 0.2468], ["Te", "2a", 0.1938, 0, 0.0712], ["Te", "2a", 0.4383, 0, 0.7911], ["Te", "2a", 0.6753, 0, 0.5347], ["Te", "2a", 0.9306, 0, 0.3174]], "relaxed_in": "r²SCAN+rVV10", "starting_structure": "a calculated one from the Alexandria database"}, "values": {"host_band_gap_eV": 1.83, "stable_charges": [1, -1], "transition_levels": [{"charges": "+1/-1", "above_valence_band_eV": 1.07, "below_conduction_band_eV": 0.76}]}, "ground_state": {"method": "r²SCAN+rVV10", "program": "our DFT code", "energy_above_hull_meV_per_atom": 8, "magnetic_order": "none"}, "notes_on_the_results": {"notes": ["VASP then ran HSE06 on four of the defect's structures and on the perfect cell, with the atoms held. Those are the states that were stable in r²SCAN or might become so, and the hybrid hasn't tested any other charge. The valence-band top is the perfect cell's highest level, moved by r²SCAN's step from its k-point to the true top, and the gap of 1.8 eV is HSE06's by our DFT code. These values leave out spin–orbit coupling, which narrows the ground state's gap by 0.25 eV.", "As the Fermi level rises through the gap, the defect's charge goes from +1 to −1. (+1/−1) lies 1.07 eV above the valence-band top and 0.76 eV below the conduction-band bottom. It takes more than one electron at once (negative U), and there the charge 0 lies 0.42 eV higher.", "Counting from the valence-band top, the study from r²SCAN+rVV10's energies, in the same gap, has (+1/−1) at 0.91 eV.", "At a charge of +1, it has 1 Te at 1.70 Å and 1 Zn at 2.03 Å. At a charge of −1, it has 1 Zn at 1.63 Å, and one Zn atom has moved 1.2 Å towards it.", "Another form of this crystal is 4 meV per atom lower, so this one may be unstable to a distortion that this supercell can't hold."]}, "run_times": {"this_property": ["Our DFT code, r²SCAN single point, 2 runs (8 atoms): 8 s (36 k-points) and 20 s (160 k-points) on 4 vCPUs (AMD EPYC).", "Our DFT code, r²SCAN single point with band energies, 3 runs (8 atoms): from 9 s (36 k-points, bands at 11 k-points) to 29 s (36 k-points, bands at 100 k-points) on 4 vCPUs (AMD EPYC), summing to 56 s.", "Our DFT code, HSE06 single point (8 atoms, 72 k-points): 2.2 min on 16 vCPUs (AMD EPYC).", "Our DFT code, r²SCAN DFPT Γ-point phonons, permittivity and Born charges with their ground state (8 atoms, 96 k-points, 432-point k-mesh for the density and further k-points of its own for the field's response): 3.7 min on 16 vCPUs (AMD EPYC).", "pydefect, finite-size charge corrections, 16 runs: 2 to 3 s each on 4 vCPUs, summing to 36 s.", "Its runs, timed or not, include those on the perfect crystal, and the semilocal search for the defect's structures."]}}